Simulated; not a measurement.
{"formula": "HfTaCu", "space_group": "P4/nmm", "property": "relaxed structure and formation energy", "method": {"name": "r²SCAN", "program": "dft", "known_error": "On alloys and other crystals with few anions or none in our tests, it missed measured formation enthalpies by 0.05 eV per atom and volumes by 1.5% on average. Its competing phases and elements may have used any of our builds. Put on one zero, their energies agreed within 0.13 meV per atom in nine of ten, but about one magnetic run in fifty ended in another state."}, "notes": ["A learned potential took the relaxation's first steps, and DFT finished it. No distortion of lower symmetry was looked for, except any that an order of spins or orbitals brings, so the crystal may be unstable against one.", "The values with spin–orbit coupling rest on a further run, with no atom moved. All the others leave it out.", "The hull is built from a list of measured and predicted phases of these elements, in the same method. Most of those were relaxed by a learned potential and then loosely by DFT, which in a few left the potential's cell as it was.", "In our tests the cohesive energies of 22 transition metals missed by 0.4 eV per atom on average, and a compound carries its elements' errors in proportion.", "The states at the Fermi level are averaged over about 0.1 eV.", "The formation energy is relative to hcp Hf, bcc Ta and fcc Cu.", "Our list of phases has no other structure of this formula, so none was compared."], "values": {"formation_energy_eV_per_atom": -0.07, "energy_above_hull_meV_per_atom": 52, "cohesive_energy_eV_per_atom": 6.14, "band_gap_eV": 0.0, "states_at_fermi_level_per_eV_per_atom": 0.78, "unenhanced_sommerfeld_coefficient_mJ_per_K2_per_mol_of_atoms": 1.85, "density_g_per_cm3": 13.66, "volume_Å3_per_atom": 17.14, "magnetic_order": "none", "formation_energy_with_spin_orbit_eV_per_atom": -0.07, "band_gap_with_spin_orbit_eV": 0.0, "states_at_fermi_level_with_spin_orbit_per_eV_per_atom": 0.8, "dimensions_of_bonding": 3, "is_polar": false, "nearest_neighbours_Å": {"Cu–Cu": 2.67, "Hf–Cu": 2.73, "Ta–Ta": 2.8}, "neighbours": {"Hf": "5 Cu (1 at 2.73 and 4 at 2.78 Å), 5 Ta (4 at 2.95 and 1 at 3.31 Å) and 4 Hf at 3.32 Å", "Ta": "8 Ta (4 at 2.80 and 4 at 3.32 Å), 5 Hf (4 at 2.95 and 1 at 3.31 Å) and 1 Cu at 3.26 Å", "Cu": "4 Cu at 2.67 Å, 5 Hf (1 at 2.73 and 4 at 2.78 Å) and 1 Ta at 3.26 Å"}, "lowest_mixture_of_other_formulas": [{"formula": "Hf7Cu10", "space_group": "Cmce", "share_of_atoms": 0.436, "formation_energy_eV_per_atom": -0.19, "structure_is_from": "the Materials Project"}, {"formula": "Ta", "space_group": "P-42_1m", "share_of_atoms": 0.333, "formation_energy_eV_per_atom": -0.01, "lies_below_the_elements_reference": true, "structure_is_from": "the Materials Project"}, {"formula": "Hf2Cu", "space_group": "I4/mmm", "share_of_atoms": 0.231, "formation_energy_eV_per_atom": -0.153, "structure_is_from": "the Materials Project"}], "energy_above_that_mixture_meV_per_atom": 52}, "structure": {"origin_choice": 2, "cell": {"a": 3.325, "c": 9.305}, "sites": [["Hf", "2c", 0.25, 0.25, 0.2262], ["Ta", "2c", 0.25, 0.25, 0.5817], ["Cu", "2c", 0.25, 0.25, 0.9324]], "relaxed_in": "r²SCAN", "before_relaxation": {"source": "a calculated one from the Alexandria database", "space_group": "P4/nmm", "origin_choice": 2, "cell": {"a": 3.332, "c": 9.425}, "sites": [["Hf", "2c", 0.25, 0.25, 0.2278], ["Ta", "2c", 0.25, 0.25, 0.583], ["Cu", "2c", 0.25, 0.25, 0.9325]]}}, "notes_on_the_results": {"notes": ["No lower state came from starting with parallel or opposed spins."]}, "run_times": {"relaxation_and_ground_state": ["The learned potential PET-MAD, first guess at the structure, which DFT may not use (6 atoms): 12 s on 4 vCPUs (Intel Xeon).", "r²SCAN single point, 16 runs: from 7 s (6 atoms, 384 k-points, light settings) to 43 s (12 atoms, 200 k-points, spin-polarised, light settings) on 4 vCPUs (AMD EPYC), summing to 4.8 min.", "r²SCAN single point (12 atoms, 192 k-points, spin-polarised, light settings): 15 s on 16 vCPUs (AMD EPYC).", "r²SCAN relaxation (6 atoms, 384 k-points, 7 steps): 18 s on 4 vCPUs (AMD EPYC).", "r²SCAN single point with band energies (6 atoms, 432 k-points, bands at 205 k-points): 19 s on 4 vCPUs (AMD EPYC).", "r²SCAN single point with density of states (6 atoms, 216 k-points, 1,728-point k-mesh for the density of states): 15 s on 4 vCPUs (AMD EPYC).", "r²SCAN+SOC single point with density of states (6 atoms, 216 k-points, 1,728-point k-mesh for the density of states): 24 s on 16 vCPUs (AMD EPYC).", "Together these used 34 vCPU-minutes."]}}